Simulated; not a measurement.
{"series": "Core levels after adsorption of trimethylsilyl compounds, Me3SiX, on bare RuAl(110)", "what_changes": "the group X", "about": "These values are gathered from the members' own records, and the series may have further members that aren't given here. A pair of members is compared in the methods that have both. The methods disagree on it if two put it in opposite orders, each by more than any stated margin, and it's otherwise too close to tell if one is within that margin. Signs are counted likewise. A percentage is null where the mean size is within the margin. Agreement between methods doesn't show that they're right.", "quantities": [{"quantity": "Si 2p3/2 binding energy from the Fermi level, in eV", "methods_and_checks": ["Plane-wave PAW DFT in VASP 6.6.1, as the difference of total energies with and without a core hole, corrected on a surface for the hole's periodic images. Each functional takes the same structure, which r²SCAN+rVV10 in our DFT code relaxed, mostly from a learned potential's proposal. Each element's binding energies are tied to one measured line, so the functionals' agreement on their size shows little, and it's their changes between members that test them. The runs have a frozen core, and on our test molecules r²SCAN's 2p shifts of Al, Si, P and S were on average 6 to 7% larger than all-electron PySCF's, by up to 0.6 eV, and some metals' were off by as large a share or more. A small shift whose initial- and final-state parts nearly cancel can be off by a larger one. A member with unlike atoms of an element gives the sort that its note names. Unless the quantity names an element, that atom can be of another element from one member to the next, as the one that binds comes first. Outside metals each face has its own zero, its vacuum level, so a change of binding energy between faces includes that of their potentials, and spectra wouldn't show it as it stands. Members can differ in their site and coverage, and their own records have the known errors."], "members": [{"member": "SiMe4", "note": "2p3/2 of Si in SiMe4, bonded to 4 C; its own record has a doubt; its sort is unchecked against measurements. With a hole in every cell the work function is under 2 eV, so the species probably draws too many electrons.", "r²SCAN": 100.32, "RPBE": 100.33, "PBEsol": 100.29}, {"member": "SiMe3Cl", "note": "2p3/2 of Si in SiMe3Cl, bonded to 3 C and Cl; its own record has a doubt; its sort is unchecked against measurements. With a hole in every cell the work function is under 2 eV, so the species probably draws too many electrons.", "r²SCAN": 101.47, "RPBE": 101.38, "PBEsol": 101.34}, {"member": "SiMe3(OH)", "note": "2p3/2 of Si in SiMe3(OH), bonded to O and 3 C; its own record has a doubt; its sort is unchecked against measurements. With a hole in every cell the work function is under 2 eV, so the species probably draws too many electrons.", "r²SCAN": 101.47, "RPBE": 101.42, "PBEsol": 101.35}, {"member": "SiMe3(OMe)", "note": "2p3/2 of Si in SiMe3(OMe), bonded to O and 3 C; its own record has a doubt; its sort is unchecked against measurements. With a hole in every cell the work function is under 2 eV, so the species probably draws too many electrons.", "r²SCAN": 101.5, "RPBE": 101.45, "PBEsol": 101.39}, {"member": "SiMe3(NMe2)", "note": "2p3/2 of Si in SiMe3(NMe2), bonded to N and 3 C; its own record has a doubt; its sort is unchecked against measurements. With a hole in every cell the work function is under 2 eV, so the species probably draws too many electrons.", "r²SCAN": 101.14, "RPBE": 101.11, "PBEsol": 101.07}, {"member": "SiMe3(NHSiMe3)", "note": "2p3/2 of Si in SiMe3(NHSiMe3), bonded to N and 3 C; its own record has a doubt; its sort is unchecked against measurements. With a hole in every cell the work function is under 2 eV, so the species probably draws too many electrons.", "r²SCAN": 100.74, "RPBE": 100.72, "PBEsol": 100.67}], "agreement": {"margin": 0.1, "all methods": {"on_each_member's_sign": {"agree": 6, "disagree": 0}, "on_each_pair's_order": {"agree": 12, "disagree": 0, "too_close_to_tell": 3}}, "RPBE against r²SCAN": {"on_each_member's_sign": {"agree": 6, "disagree": 0}, "on_each_pair's_order": {"agree": 12, "disagree": 0, "too_close_to_tell": 3}, "mean_difference": -0.0383, "mean_absolute_difference_as_percent_of_the_mean_size": 0.0, "mean_absolute_difference_in_changes_between_members_as_percent_of_their_mean_size": 7.2}, "PBEsol against r²SCAN": {"on_each_member's_sign": {"agree": 6, "disagree": 0}, "on_each_pair's_order": {"agree": 12, "disagree": 0, "too_close_to_tell": 3}, "mean_difference": -0.0883, "mean_absolute_difference_as_percent_of_the_mean_size": 0.1, "mean_absolute_difference_in_changes_between_members_as_percent_of_their_mean_size": 8.2}}}, {"quantity": "shift of the named atom's line from the free molecule's, in eV", "methods_and_checks": ["Plane-wave PAW DFT in VASP 6.6.1, as the difference of total energies with and without a core hole, corrected on a surface for the hole's periodic images. Each functional takes the same structure, which r²SCAN+rVV10 in our DFT code relaxed, mostly from a learned potential's proposal. Each element's binding energies are tied to one measured line, so the functionals' agreement on their size shows little, and it's their changes between members that test them. The runs have a frozen core, and on our test molecules r²SCAN's 2p shifts of Al, Si, P and S were on average 6 to 7% larger than all-electron PySCF's, by up to 0.6 eV, and some metals' were off by as large a share or more. A small shift whose initial- and final-state parts nearly cancel can be off by a larger one. A member with unlike atoms of an element gives the sort that its note names. Unless the quantity names an element, that atom can be of another element from one member to the next, as the one that binds comes first. Outside metals each face has its own zero, its vacuum level, so a change of binding energy between faces includes that of their potentials, and spectra wouldn't show it as it stands. Members can differ in their site and coverage, and their own records have the known errors."], "members": [{"member": "SiMe4", "note": "2p3/2 of Si in SiMe4, bonded to 4 C; counted from free SiMe4's Si bonded to 4 C; its own record has a doubt; its sort is unchecked against measurements. With a hole in every cell the work function is under 2 eV, so the species probably draws too many electrons.", "r²SCAN": -0.63, "RPBE": -0.73, "PBEsol": -0.65}, {"member": "SiMe3Cl", "note": "2p3/2 of Si in SiMe3Cl, bonded to 3 C and Cl; counted from free SiMe3Cl's Si bonded to 3 C and Cl; its own record has a doubt; its sort is unchecked against measurements. With a hole in every cell the work function is under 2 eV, so the species probably draws too many electrons.", "r²SCAN": -0.7, "RPBE": -0.85, "PBEsol": -0.76}, {"member": "SiMe3(OH)", "note": "2p3/2 of Si in SiMe3(OH), bonded to O and 3 C; counted from free SiMe3(OH)'s Si bonded to O and 3 C; its own record has a doubt; its sort is unchecked against measurements. With a hole in every cell the work function is under 2 eV, so the species probably draws too many electrons.", "r²SCAN": -0.25, "RPBE": -0.38, "PBEsol": -0.31}, {"member": "SiMe3(OMe)", "note": "2p3/2 of Si in SiMe3(OMe), bonded to O and 3 C; counted from free SiMe3(OMe)'s Si bonded to O and 3 C; its own record has a doubt; its sort is unchecked against measurements. With a hole in every cell the work function is under 2 eV, so the species probably draws too many electrons.", "r²SCAN": -0.07, "RPBE": -0.2, "PBEsol": -0.12}, {"member": "SiMe3(NMe2)", "note": "2p3/2 of Si in SiMe3(NMe2), bonded to N and 3 C; counted from free SiMe3(NMe2)'s Si bonded to N and 3 C; its own record has a doubt; its sort is unchecked against measurements. With a hole in every cell the work function is under 2 eV, so the species probably draws too many electrons.", "r²SCAN": 0.03, "RPBE": -0.09, "PBEsol": 0.01}, {"member": "SiMe3(NHSiMe3)", "note": "2p3/2 of Si in SiMe3(NHSiMe3), bonded to N and 3 C; counted from free SiMe3(NHSiMe3)'s Si bonded to N and 3 C; its own record has a doubt; its sort is unchecked against measurements. With a hole in every cell the work function is under 2 eV, so the species probably draws too many electrons.", "r²SCAN": -0.41, "RPBE": -0.5, "PBEsol": -0.42}], "agreement": {"margin": 0.1, "all methods": {"on_each_member's_sign": {"agree": 4, "disagree": 0, "too_close_to_tell": 2}, "on_each_pair's_order": {"agree": 13, "disagree": 0, "too_close_to_tell": 2}}, "RPBE against r²SCAN": {"on_each_member's_sign": {"agree": 4, "disagree": 0, "too_close_to_tell": 2}, "on_each_pair's_order": {"agree": 13, "disagree": 0, "too_close_to_tell": 2}, "mean_difference": -0.12, "mean_absolute_difference_as_percent_of_the_mean_size": 34.4, "mean_absolute_difference_in_changes_between_members_as_percent_of_their_mean_size": 7.3}, "PBEsol against r²SCAN": {"on_each_member's_sign": {"agree": 4, "disagree": 0, "too_close_to_tell": 2}, "on_each_pair's_order": {"agree": 13, "disagree": 0, "too_close_to_tell": 2}, "mean_difference": -0.0367, "mean_absolute_difference_as_percent_of_the_mean_size": 10.5, "mean_absolute_difference_in_changes_between_members_as_percent_of_their_mean_size": 7.3}}}, {"quantity": "C 1s binding energy from the Fermi level, in eV", "methods_and_checks": ["Plane-wave PAW DFT in VASP 6.6.1, as the difference of total energies with and without a core hole, corrected on a surface for the hole's periodic images. Each functional takes the same structure, which r²SCAN+rVV10 in our DFT code relaxed, mostly from a learned potential's proposal. Each element's binding energies are tied to one measured line, so the functionals' agreement on their size shows little, and it's their changes between members that test them. The runs have a frozen core, and on our test molecules r²SCAN's 2p shifts of Al, Si, P and S were on average 6 to 7% larger than all-electron PySCF's, by up to 0.6 eV, and some metals' were off by as large a share or more. A small shift whose initial- and final-state parts nearly cancel can be off by a larger one. A member with unlike atoms of an element gives the sort that its note names. Unless the quantity names an element, that atom can be of another element from one member to the next, as the one that binds comes first. Outside metals each face has its own zero, its vacuum level, so a change of binding energy between faces includes that of their potentials, and spectra wouldn't show it as it stands. Members can differ in their site and coverage, and their own records have the known errors."], "members": [{"member": "SiMe4", "note": "1s of C in SiMe4, bonded to 3 H and Si; its own record has a doubt; its sort is unchecked against measurements. With a hole in every cell the work function is under 2 eV, so the species probably draws too many electrons.", "r²SCAN": 284.91, "RPBE": 284.86, "PBEsol": 284.84}, {"member": "SiMe3Cl", "note": "1s of C in SiMe3Cl, bonded to 3 H and Si; its own record has a doubt; its sort is unchecked against measurements. With a hole in every cell the work function is under 2 eV, so the species probably draws too many electrons.", "r²SCAN": 285.43, "RPBE": 285.31, "PBEsol": 285.32}, {"member": "SiMe3(OH)", "note": "1s of C in SiMe3(OH), bonded to 3 H and Si; its own record has a doubt; its sort is unchecked against measurements. With a hole in every cell the work function is under 2 eV, so the species probably draws too many electrons.", "r²SCAN": 285.3, "RPBE": 285.21, "PBEsol": 285.21}, {"member": "SiMe3(OMe)", "note": "1s of C in SiMe3(OMe), bonded to 3 H and Si; its own record has a doubt; its sort is unchecked against measurements. With a hole in every cell the work function is under 2 eV, so the species probably draws too many electrons.", "r²SCAN": 285.3, "RPBE": 285.21, "PBEsol": 285.22}, {"member": "SiMe3(NMe2)", "note": "1s of C in SiMe3(NMe2), bonded to 3 H and Si; its own record has a doubt; its sort is unchecked against measurements. With a hole in every cell the work function is under 2 eV, so the species probably draws too many electrons.", "r²SCAN": 285.17, "RPBE": 285.09, "PBEsol": 285.1}, {"member": "SiMe3(NHSiMe3)", "note": "1s of C in SiMe3(NHSiMe3), bonded to 3 H and Si; its own record has a doubt; its sort is unchecked against measurements. With a hole in every cell the work function is under 2 eV, so the species probably draws too many electrons.", "r²SCAN": 284.98, "RPBE": 284.92, "PBEsol": 284.91}], "agreement": {"margin": 0.1, "all methods": {"on_each_member's_sign": {"agree": 6, "disagree": 0}, "on_each_pair's_order": {"agree": 11, "disagree": 0, "too_close_to_tell": 4}}, "RPBE against r²SCAN": {"on_each_member's_sign": {"agree": 6, "disagree": 0}, "on_each_pair's_order": {"agree": 11, "disagree": 0, "too_close_to_tell": 4}, "mean_difference": -0.0817, "mean_absolute_difference_as_percent_of_the_mean_size": 0.0, "mean_absolute_difference_in_changes_between_members_as_percent_of_their_mean_size": 12.2}, "PBEsol against r²SCAN": {"on_each_member's_sign": {"agree": 6, "disagree": 0}, "on_each_pair's_order": {"agree": 12, "disagree": 0, "too_close_to_tell": 3}, "mean_difference": -0.0817, "mean_absolute_difference_as_percent_of_the_mean_size": 0.0, "mean_absolute_difference_in_changes_between_members_as_percent_of_their_mean_size": 7.3}}}, {"quantity": "shift from the substrate's own line, of a surface atom that the species has changed, in eV", "methods_and_checks": ["Plane-wave PAW DFT in VASP 6.6.1, as the difference of total energies with and without a core hole, corrected on a surface for the hole's periodic images. Each functional takes the same structure, which r²SCAN+rVV10 in our DFT code relaxed, mostly from a learned potential's proposal. Each element's binding energies are tied to one measured line, so the functionals' agreement on their size shows little, and it's their changes between members that test them. The runs have a frozen core, and on our test molecules r²SCAN's 2p shifts of Al, Si, P and S were on average 6 to 7% larger than all-electron PySCF's, by up to 0.6 eV, and some metals' were off by as large a share or more. A small shift whose initial- and final-state parts nearly cancel can be off by a larger one. A member with unlike atoms of an element gives the sort that its note names. Unless the quantity names an element, that atom can be of another element from one member to the next, as the one that binds comes first. Outside metals each face has its own zero, its vacuum level, so a change of binding energy between faces includes that of their potentials, and spectra wouldn't show it as it stands. Members can differ in their site and coverage, and their own records have the known errors."], "members": [{"member": "SiMe4", "note": "3d5/2 of surface Ru bonded to H, 6 Al and 4 Ru; its sort is unchecked against measurements", "r²SCAN": -0.07, "RPBE": -0.08, "PBEsol": -0.05}, {"member": "SiMe3Cl", "note": "3d5/2 of surface Ru bonded to 6 Al and 4 Ru, and to Cl of the species; its sort is unchecked against measurements", "r²SCAN": 0.05, "RPBE": 0.03, "PBEsol": 0.06}, {"member": "SiMe3(OH)", "note": "3d5/2 of surface Ru bonded to 6 Al and 4 Ru, and to O of the species; its sort is unchecked against measurements", "r²SCAN": 0.12, "RPBE": 0.09, "PBEsol": 0.12}, {"member": "SiMe3(OMe)", "note": "3d5/2 of surface Ru bonded to 6 Al and 4 Ru, and to O of the species; its sort is unchecked against measurements", "r²SCAN": 0.08, "RPBE": 0.06, "PBEsol": 0.09}, {"member": "SiMe3(NMe2)", "note": "3d5/2 of surface Ru bonded to 6 Al and 4 Ru, and to N of the species; its sort is unchecked against measurements", "r²SCAN": 0.15, "RPBE": 0.13, "PBEsol": 0.15}, {"member": "SiMe3(NHSiMe3)", "note": "3d5/2 of surface Ru bonded to H, 6 Al and 4 Ru; its sort is unchecked against measurements", "r²SCAN": -0.06, "RPBE": -0.07, "PBEsol": -0.05}], "agreement": {"margin": 0.1, "all methods": {"on_each_member's_sign": {"agree": 1, "disagree": 0, "too_close_to_tell": 5}, "on_each_pair's_order": {"agree": 7, "disagree": 0, "too_close_to_tell": 8}}, "RPBE against r²SCAN": {"on_each_member's_sign": {"agree": 1, "disagree": 0, "too_close_to_tell": 5}, "on_each_pair's_order": {"agree": 7, "disagree": 0, "too_close_to_tell": 8}, "mean_difference": -0.0183, "mean_absolute_difference_as_percent_of_the_mean_size": null, "mean_absolute_difference_in_changes_between_members_as_percent_of_their_mean_size": 7.8}, "PBEsol against r²SCAN": {"on_each_member's_sign": {"agree": 2, "disagree": 0, "too_close_to_tell": 4}, "on_each_pair's_order": {"agree": 8, "disagree": 0, "too_close_to_tell": 7}, "mean_difference": 0.00833, "mean_absolute_difference_as_percent_of_the_mean_size": null, "mean_absolute_difference_in_changes_between_members_as_percent_of_their_mean_size": 7.8}}}, {"quantity": "O 1s binding energy from the Fermi level, in eV", "methods_and_checks": ["Plane-wave PAW DFT in VASP 6.6.1, as the difference of total energies with and without a core hole, corrected on a surface for the hole's periodic images. Each functional takes the same structure, which r²SCAN+rVV10 in our DFT code relaxed, mostly from a learned potential's proposal. Each element's binding energies are tied to one measured line, so the functionals' agreement on their size shows little, and it's their changes between members that test them. The runs have a frozen core, and on our test molecules r²SCAN's 2p shifts of Al, Si, P and S were on average 6 to 7% larger than all-electron PySCF's, by up to 0.6 eV, and some metals' were off by as large a share or more. A small shift whose initial- and final-state parts nearly cancel can be off by a larger one. A member with unlike atoms of an element gives the sort that its note names. Unless the quantity names an element, that atom can be of another element from one member to the next, as the one that binds comes first. Outside metals each face has its own zero, its vacuum level, so a change of binding energy between faces includes that of their potentials, and spectra wouldn't show it as it stands. Members can differ in their site and coverage, and their own records have the known errors."], "members": [{"member": "SiMe3(OH)", "note": "1s of O in SiMe3(OH), bonded to H and Si, and to Ru of the surface; its sort is unchecked against measurements", "r²SCAN": 532.69, "RPBE": 532.61, "PBEsol": 532.67}, {"member": "SiMe3(OMe)", "note": "1s of O in SiMe3(OMe), bonded to C and Si, and to Ru of the surface; its sort is unchecked against measurements", "r²SCAN": 532.67, "RPBE": 532.62, "PBEsol": 532.72}], "agreement": {"margin": 0.1, "all methods": {"on_each_member's_sign": {"agree": 2, "disagree": 0}, "on_each_pair's_order": {"agree": 0, "disagree": 0, "too_close_to_tell": 1}}, "RPBE against r²SCAN": {"on_each_member's_sign": {"agree": 2, "disagree": 0}, "on_each_pair's_order": {"agree": 0, "disagree": 0, "too_close_to_tell": 1}, "mean_difference": -0.065, "mean_absolute_difference_as_percent_of_the_mean_size": 0.0, "mean_absolute_difference_in_changes_between_members_as_percent_of_their_mean_size": null}, "PBEsol against r²SCAN": {"on_each_member's_sign": {"agree": 2, "disagree": 0}, "on_each_pair's_order": {"agree": 0, "disagree": 0, "too_close_to_tell": 1}, "mean_difference": 0.015, "mean_absolute_difference_as_percent_of_the_mean_size": 0.0, "mean_absolute_difference_in_changes_between_members_as_percent_of_their_mean_size": null}}}, {"quantity": "N 1s binding energy from the Fermi level, in eV", "methods_and_checks": ["Plane-wave PAW DFT in VASP 6.6.1, as the difference of total energies with and without a core hole, corrected on a surface for the hole's periodic images. Each functional takes the same structure, which r²SCAN+rVV10 in our DFT code relaxed, mostly from a learned potential's proposal. Each element's binding energies are tied to one measured line, so the functionals' agreement on their size shows little, and it's their changes between members that test them. The runs have a frozen core, and on our test molecules r²SCAN's 2p shifts of Al, Si, P and S were on average 6 to 7% larger than all-electron PySCF's, by up to 0.6 eV, and some metals' were off by as large a share or more. A small shift whose initial- and final-state parts nearly cancel can be off by a larger one. A member with unlike atoms of an element gives the sort that its note names. Unless the quantity names an element, that atom can be of another element from one member to the next, as the one that binds comes first. Outside metals each face has its own zero, its vacuum level, so a change of binding energy between faces includes that of their potentials, and spectra wouldn't show it as it stands. Members can differ in their site and coverage, and their own records have the known errors."], "members": [{"member": "SiMe3(NMe2)", "note": "1s of N in SiMe3(NMe2), bonded to 2 C and Si, and to Ru of the surface; its sort is unchecked against measurements", "r²SCAN": 399.31, "RPBE": 399.34, "PBEsol": 399.45}, {"member": "SiMe3(NHSiMe3)", "note": "1s of N in SiMe3(NHSiMe3), bonded to H and 2 Si; its sort is unchecked against measurements", "r²SCAN": 397.78, "RPBE": 397.76, "PBEsol": 397.8}], "agreement": {"margin": 0.1, "all methods": {"on_each_member's_sign": {"agree": 2, "disagree": 0}, "on_each_pair's_order": {"agree": 1, "disagree": 0}}, "RPBE against r²SCAN": {"on_each_member's_sign": {"agree": 2, "disagree": 0}, "on_each_pair's_order": {"agree": 1, "disagree": 0}, "mean_difference": 0.005, "mean_absolute_difference_as_percent_of_the_mean_size": 0.0, "mean_absolute_difference_in_changes_between_members_as_percent_of_their_mean_size": 3.3}, "PBEsol against r²SCAN": {"on_each_member's_sign": {"agree": 2, "disagree": 0}, "on_each_pair's_order": {"agree": 1, "disagree": 0}, "mean_difference": 0.08, "mean_absolute_difference_as_percent_of_the_mean_size": 0.0, "mean_absolute_difference_in_changes_between_members_as_percent_of_their_mean_size": 7.8}}}]}